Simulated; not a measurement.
{"formula": "Y2CoF8", "space_group": "C2/m", "property": "Bader charges", "method": {"name": "r²SCAN+U (U = 2.3 eV on Co), with Bader's analysis of the density", "program": "our DFT code", "known_error": "In our tests on over 100 crystals, our DFT code's and VASP's mean charges of an element differed by 0.01 e in the median, and by about 0.3 e at most, in perchlorates, where our DFT code's match a calculation with all the electrons."}, "notes": ["A Bader charge is not an oxidation state: in a salt it's usually smaller, and in an alloy it also counts how the atoms share the space.", "Our own script averages the atoms' charges, and gives any maximum of the density on a bond between two like atoms of a non-metal or metalloid to those atoms.", "The remaining notes are on the crystal's structure and ground state.", "In our tests on five chlorides and bromides, the gap in r²SCAN with a U was up to 1.5 eV too narrow. We have tested no fluoride, whose gap may be several eV too narrow.", "r²SCAN+U can choose the wrong magnetic order, or give one to a crystal that really has none."], "caution": "The crystal's structure or ground state is in some doubt; see the notes after the results.", "structure": {"cell": {"a": 9.498, "b": 7.041, "c": 4.569, "beta": 108.36}, "sites": [["Y", "4i", 0.3248, 0, 0.6161], ["Co", "2a", 0, 0, 0], ["F", "4i", 0.1326, 0, 0.7529], ["F", "4i", 0.4213, 0, 0.2024], ["F", "8j", 0.1504, 0.1927, 0.2656]], "relaxed_in": "r²SCAN+U (U = 2.3 eV on Co)", "starting_structure": "a calculated one from the Alexandria database"}, "values": {"mean_charges_e": {"Y": 2.42, "Co": 1.57, "F": -0.8}, "mean_basin_volumes_Å3": {"Y": 11.9, "Co": 9.1, "F": 14.0}}, "ground_state": {"method": "r²SCAN+U", "program": "our DFT code", "energy_above_hull_meV_per_atom": 52, "magnetic_order": "ferromagnetic", "kind_of_order_is_decided_in_this_method": false}, "notes_on_the_results": {"notes": ["The remaining notes are on the crystal's structure and ground state.", "The magnetic order is undecided, since the lowest states are too close to rank with confidence.", "The gap depends on the order: in r²SCAN+U and on the same k-points, another state, with opposed spins and no net moment, has a gap that is 0.06 eV wider."]}, "run_times": {"this_property": ["Our DFT code, r²SCAN+U single point with Bader charges (11 atoms, 256 k-points, spin-polarised): 20 s on 16 vCPUs (AMD EPYC)."]}}